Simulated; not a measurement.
{"formula": "K3LiZn2H8", "space_group": "P-3m1", "property": "electric field gradients and quadrupole couplings", "method": {"name": "r²SCAN", "program": "dft", "known_error": "In our tests on 74 crystals, 83 quadrupole couplings of various elements lay typically 10% from the measured ones, and within 25% four times in five, though small ones can be far off."}, "notes": ["The gradients are for atoms at rest. Vzz is the tensor's principal value of largest size. A coupling is the size of eQVzz/h, for the isotope's tabulated quadrupole moment Q (Stone, IAEA, INDC(NDS)-0833, 2021). A site's number counts its element's sites in the structure's order.", "Our tests had no ²H.", "The remaining notes are on the crystal's structure and ground state.", "The gap in r²SCAN is typically 20 to 30% too narrow, by our tests."], "values": {"sites": {"K1": {"Vzz_1e21_V_per_m2": -0.56, "asymmetry": 0.0, "isotope": "39K", "quadrupole_coupling_size_MHz": 0.822, "highest_NQR_line_MHz": 0.411}, "K2": {"Vzz_1e21_V_per_m2": 0.58, "asymmetry": 0.0, "isotope": "39K", "quadrupole_coupling_size_MHz": 0.853, "highest_NQR_line_MHz": 0.426}, "Li": {"Vzz_1e21_V_per_m2": -0.015, "asymmetry": 0.0, "isotope": "7Li", "quadrupole_coupling_size_MHz": 0.015, "highest_NQR_line_MHz": 0.007}, "Zn": {"Vzz_1e21_V_per_m2": -4.04, "asymmetry": 0.0, "Vzz_axis": "along c (towards a neighbouring H)", "isotope": "67Zn", "quadrupole_coupling_size_MHz": 11.9, "highest_NQR_line_MHz": 3.58}, "H1": {"Vzz_1e21_V_per_m2": 0.94, "asymmetry": 0.0, "isotope": "2H", "quadrupole_coupling_size_MHz": 0.065, "highest_NQR_line_MHz": 0.049}, "H2": {"Vzz_1e21_V_per_m2": 0.71, "asymmetry": 0.08, "isotope": "2H", "quadrupole_coupling_size_MHz": 0.049, "highest_NQR_line_MHz": 0.038}}}, "structure": {"cell": {"a": 5.59, "c": 7.397}, "sites": [["K", "1a", 0, 0, 0], ["K", "2d", "1/3", "2/3", 0.3245], ["Li", "1b", 0, 0, 0.5], ["Zn", "2d", "1/3", "2/3", 0.7559], ["H", "2d", "1/3", "2/3", 0.972], ["H", "6i", 0.1746, 0.8254, 0.6687]], "relaxed_in": "r²SCAN", "starting_structure": "a calculated one from the Alexandria database"}, "ground_state": {"method": "r²SCAN", "program": "dft", "energy_above_hull_meV_per_atom": 4, "magnetic_order": "none"}, "run_times": {"this_property": ["r²SCAN single point with electric field gradients (14 atoms, 240 k-points): 12 s on 4 vCPUs (Intel Xeon)."]}}